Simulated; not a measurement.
{"formula": "LiBaPO4", "space_group": "P31c", "property": "infrared spectrum", "method": {"name": "r²SCAN, from the harmonic vibrations at Γ and the Born charges", "program": "dft", "known_error": "In our tests of r²SCAN on 200 measured infrared and Raman lines of 41 crystals, half of the frequencies were within 1.6% and nine in ten within 7%, soft ones worst, but no intensity was compared with a measurement."}, "notes": ["By symmetry, the optical modes are 6A1 + 13E, seen in both Raman and infrared spectra; and 7A2, seen in neither.", "Only a few kinds of bond are examined in naming a mode's motion, so it may also stretch others.", "The lines are at their harmonic, transverse frequencies. Stability away from Γ wasn't calculated. Intensities are areas, averaged over directions and for a mole of the formula as it's written. A relative one has the largest as 100, and is null where symmetry forbids the line. Brackets give the direction of the field that is absorbed. Only the main shares of the kinetic energy are given.", "The remaining notes are on the crystal's structure and ground state.", "The gap in r²SCAN is typically 20 to 30% too narrow, by our tests."], "caution": "Some of these results are doubtful; see the notes after them.", "structure": {"cell": {"a": 5.116, "c": 8.692}, "sites": [["Li", "2b", "1/3", "2/3", 0], ["Ba", "2a", 0, 0, 0.1923], ["P", "2b", "1/3", "2/3", 0.3956], ["O", "2b", "1/3", "2/3", 0.2175], ["O", "6c", 0.0519, 0.3757, 0.4505]], "relaxed_in": "r²SCAN", "starting_structure": "a calculated one from the Open Quantum Materials Database"}, "values": {"infrared_active_lines": 19, "strongest_line_cm-1": 1029, "its_intensity_km_per_mol": 831, "total_intensity_km_per_mol": 3990, "highest_polar_longitudinal_frequency_cm-1": 1112, "lines": [{"frequency_cm-1": 48, "symmetry": "E (⊥ c)", "relative_intensity": 0, "raman_active": true, "kinetic_energy": "O 72%, Ba 28%", "motion": "turns PO₄ groups"}, {"frequency_cm-1": 91, "symmetry": "E (⊥ c)", "relative_intensity": 0, "raman_active": true, "kinetic_energy": "Ba 71%, O 28%"}, {"frequency_cm-1": 105, "symmetry": "E (⊥ c)", "relative_intensity": 0, "raman_active": true, "kinetic_energy": "O 76%, P 20%", "motion": "shifts PO₄ groups"}, {"frequency_cm-1": 132, "symmetry": "E (⊥ c)", "relative_intensity": 32, "raman_active": true, "kinetic_energy": "Ba 42%, O 40%, P 16%"}, {"frequency_cm-1": 136, "symmetry": "A1 (∥ c)", "relative_intensity": 20, "raman_active": true, "kinetic_energy": "Ba 42%, O 38%, P 17%"}, {"frequency_cm-1": 142, "symmetry": "A2", "relative_intensity": null, "raman_active": false, "kinetic_energy": "Ba 96%"}, {"frequency_cm-1": 174, "symmetry": "E (⊥ c)", "relative_intensity": 0, "raman_active": true, "kinetic_energy": "O 89%", "motion": "turns PO₄ groups"}, {"frequency_cm-1": 225, "symmetry": "A2", "relative_intensity": null, "raman_active": false, "kinetic_energy": "O 67%, P 32%", "motion": "shifts PO₄ groups"}, {"frequency_cm-1": 266, "symmetry": "A2", "relative_intensity": null, "raman_active": false, "kinetic_energy": "O 91%", "motion": "turns PO₄ groups"}, {"frequency_cm-1": 272, "symmetry": "A1 (∥ c)", "relative_intensity": 0, "raman_active": true, "kinetic_energy": "O 99%", "motion": "turns PO₄ groups"}, {"frequency_cm-1": 391, "symmetry": "E (⊥ c)", "relative_intensity": 2, "raman_active": true, "kinetic_energy": "O 82%, Li 18%", "motion": "bends PO₄ groups"}, {"frequency_cm-1": 413, "symmetry": "E (⊥ c)", "relative_intensity": 10, "raman_active": true, "kinetic_energy": "O 82%, Li 17%", "motion": "bends PO₄ groups"}, {"frequency_cm-1": 431, "symmetry": "A2", "relative_intensity": null, "raman_active": false, "kinetic_energy": "Li 84%"}, {"frequency_cm-1": 440, "symmetry": "A1 (∥ c)", "relative_intensity": 38, "raman_active": true, "kinetic_energy": "Li 84%, O 16%"}, {"frequency_cm-1": 477, "symmetry": "E (⊥ c)", "relative_intensity": 19, "raman_active": true, "kinetic_energy": "Li 66%, O 30%"}, {"frequency_cm-1": 480, "symmetry": "E (⊥ c)", "relative_intensity": 28, "raman_active": true, "kinetic_energy": "Li 68%, O 29%"}, {"frequency_cm-1": 567, "symmetry": "A1 (∥ c)", "relative_intensity": 6, "raman_active": true, "kinetic_energy": "O 61%, P 29%", "motion": "bends PO₄ groups"}, {"frequency_cm-1": 579, "symmetry": "E (⊥ c)", "relative_intensity": 30, "raman_active": true, "kinetic_energy": "O 65%, P 24%", "motion": "bends PO₄ groups"}, {"frequency_cm-1": 582, "symmetry": "E (⊥ c)", "relative_intensity": 0, "raman_active": true, "kinetic_energy": "O 66%, P 24%", "motion": "bends PO₄ groups"}, {"frequency_cm-1": 599, "symmetry": "A2", "relative_intensity": null, "raman_active": false, "kinetic_energy": "O 69%, P 17%", "motion": "bends PO₄ groups"}, {"frequency_cm-1": 955, "symmetry": "A1 (∥ c)", "relative_intensity": 3, "raman_active": true, "kinetic_energy": "O 99%", "motion": "stretches P–O symmetrically"}, {"frequency_cm-1": 957, "symmetry": "A2", "relative_intensity": null, "raman_active": false, "kinetic_energy": "O 99%", "motion": "stretches P–O symmetrically"}, {"frequency_cm-1": 1013, "symmetry": "A1 (∥ c)", "relative_intensity": 91, "raman_active": true, "kinetic_energy": "O 60%, P 40%", "motion": "stretches P–O antisymmetrically"}, {"frequency_cm-1": 1029, "symmetry": "E (⊥ c)", "relative_intensity": 100, "raman_active": true, "kinetic_energy": "O 57%, P 43%", "motion": "stretches P–O antisymmetrically"}, {"frequency_cm-1": 1030, "symmetry": "E (⊥ c)", "relative_intensity": 99, "raman_active": true, "kinetic_energy": "O 57%, P 43%", "motion": "stretches P–O antisymmetrically"}, {"frequency_cm-1": 1086, "symmetry": "A2", "relative_intensity": null, "raman_active": false, "kinetic_energy": "O 59%, P 41%", "motion": "stretches P–O antisymmetrically"}]}, "ground_state": {"method": "r²SCAN", "program": "dft", "energy_above_hull_meV_per_atom": 7, "magnetic_order": "none"}, "notes_on_the_results": {"notes": ["The second strongest line, at 1030 cm⁻¹, is 99% as strong as the strongest, so a small error could make them change places.", "The Born charges, as means over directions and each element's atoms, are 1.05 for Li, 2.66 for Ba, 3.22 for P and −1.73 for O. A line's dipole needn't follow from the mean Born charges, since their principal values run from −2.47 to −1.28 for O.", "The remaining notes are on the crystal's structure and ground state.", "The crystal's relaxation began in space group Cc with 14 atoms in the primitive cell, and ended within 0.03 Å of the higher symmetry of space group P31c."]}, "run_times": {"this_property": ["r²SCAN DFPT Γ-point phonons, permittivity and Born charges with their ground state (14 atoms, 48 k-points, further k-points of its own for the field's response): 42 s on 16 vCPUs (AMD EPYC)."]}}